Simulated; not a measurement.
{"material": "amorphous SiO₂/largely crystalline HfO₂ with an oxide layer of 75% Sr and 25% Lu", "family": "dipole layers between amorphous silica and largely crystalline hafnia", "design": {"dopant": "Sr", "codopant": "Lu", "share": 25}, "added_cations_1e14_per_cm2": {"Lu": 1.81, "Sr": 5.44}, "method": "Learned potentials made this structure. NEP89 quenched the two films, and PET-MAD relaxed them, and then, with every mass set to 25 u, melted the middle of the stack at 5000 K, held it at 3200 K for 4.5 ps, cooled it to 1400 K in 9 ps and then to 100 K, and relaxed it. r²SCAN at 500 eV (PAW, Γ point, dipole correction) then relaxed it for up to 12 steps, towards 0.12 eV/Å. Atoms tagged 0 stayed where the potentials put them, and those tagged 2 moved as one body. The undoped stacks' and crystalline oxides' values were calculated beforehand in the DFT code, with the same PAW files. A threshold shift is the vacuum step of a blank, which is the same stack with a layer of HfO₂, less this stack's.", "check_against_measurements": "This method missed its check: for six elements, differences between mean shifts were 0.32 V off, where 0.25 was allowed and predicting no change gives 0.44. That supports a large change's direction, and not its size. The other quantities are unchecked. No measured shift was compared for Lu. Measured with Sr alone, in other stacks: the most negative of five caps of unknown dose (Kirsch et al., Applied Physics Letters, 2008), whose shifts were 0.25 to 0.6 V in size (Sivasubramani et al., VLSI Symposium 2007).", "limits": "There is no silicon channel, gate metal or fixed charge, and the layer was put at the interface by hand. The potentials have no explicit long-range electrostatics. PET-MAD's energies favour large dipoles more than r²SCAN's do, so it probably exaggerates differences between layers. The slab's free faces can set its gap. The melt's height is fixed by an assumed volume for each oxide, which the added thickness mostly repeats.", "note": "This is one small glass. Its step scatters from glass to glass by 0.6 to 1.2 V, depending on the layer, so only the mean of many is a prediction. A state's shares are as the DFT code divides it among the atoms, and another division would give other shares.", "zero_of_the_shifts": "The blank only adds HfO₂ to HfO₂, which should shift nothing, yet its vacuum step lies 0.26 ± 0.05 V from that of the stack with no layer, for an unknown cause. So the zero of these shifts is unsure by about that much, and those from the blank were mostly more negative than the measured ones.", "threshold_shift_of_all_cells_V": {"mean": -1.041, "standard_error": 0.085, "cells": 128, "mean_from_the_stack_with_no_layer": -0.776}, "r2SCAN": {"vacuum_step_hafnia_less_silica_eV": -0.505, "slab_gap_eV": 4.178, "highest_filled_state_shares": {"O": 0.95, "Si": 0.03, "Hf": 0.02, "Lu": 0.0, "Sr": 0.01}, "lowest_empty_state_shares": {"O": 0.59, "Si": 0.03, "Hf": 0.24, "Lu": 0.02, "Sr": 0.12}, "threshold_shift_V": -0.511, "largest_force_left_eV_per_angstrom": 0.078, "dopants": {"Lu": {"effective_coordination_number": 4.94, "oxygen_bond_angstrom": 2.186, "share_of_its_oxygens_on_Si": 0.4, "share_of_its_oxygens_on_Hf": 0.7}, "Sr": {"effective_coordination_number": 5.35, "oxygen_bond_angstrom": 2.536, "share_of_its_oxygens_on_Si": 0.54, "share_of_its_oxygens_on_Hf": 0.57}}, "Si_O_Si_bridges": 41, "oxygens_on_one_Si": 14, "O_O_bonds": 0}, "structure_from_the_learned_potentials": {"cell_angstrom": [10.5, 10.5, 29.0], "elements": "O Si O O O Si Si Si Si O O Si O O O O Si O O O O O O Si O Si O O O O O Si O O O O Si O O Si O O Si O Si Si O O O Si Si Si Si O Si Si O Si O O O Si Si O O O O O O O O O O Hf O O O Hf Hf Hf O O O Hf O O O O Hf Hf Hf Hf O Hf Hf O O O O O Hf Hf O O O Hf Hf Hf O O O O O O O Hf O O O O O O O Hf O O Hf Hf Hf O O Hf O O O O Hf O O O O O O Hf Lu Lu Sr O O Sr O O O O O Sr Sr Sr Sr O O", "tags": "10011101111111000001100011010111011110101011100001010001110100000111000122221112212121111111212211222121222122221112111221121212211122112211221211111111111111111", "positions_angstrom": [[5.617, 7.343, 11.408], [4.524, 10.298, 5.784], [1.972, 4.996, 6.33], [3.356, 0.138, 9.643], [1.661, 4.375, 10.494], [2.375, 3.744, 14.476], [3.104, 3.962, 6.9], [9.587, 6.341, 11.921], [5.345, 9.623, 14.289], [0.835, 8.516, 10.354], [10.16, 4.857, 12.076], [0.54, 8.872, 11.924], [3.84, 2.926, 10.481], [7.391, 2.504, 9.838], [4.598, 0.019, 7.422], [3.506, 0.895, 5.121], [0.924, 6.164, 6.795], [7.426, 4.479, 6.177], [9.435, 8.549, 8.494], [1.761, 9.481, 15.94], [7.458, 9.188, 11.364], [1.912, 10.171, 6.725], [0.801, 6.593, 8.364], [9.848, 1.529, 6.128], [1.724, 9.489, 12.814], [7.168, 5.027, 12.286], [3.828, 8.836, 5.56], [7.858, 1.184, 12.015], [4.62, 3.964, 6.233], [3.795, 4.269, 15.088], [7.228, 5.012, 10.675], [10.432, 7.576, 9.34], [3.237, 8.404, 8.078], [5.942, 2.105, 13.587], [5.646, 5.234, 12.794], [4.002, 5.555, 10.654], [5.879, 8.887, 11.267], [7.57, 10.186, 7.377], [7.831, 3.718, 12.976], [2.565, 8.672, 6.604], [0.044, 7.469, 12.666], [9.697, 3.078, 6.535], [7.507, 2.151, 13.25], [3.475, 6.855, 12.912], [4.585, 6.226, 11.991], [2.15, 1.126, 6.004], [9.974, 0.565, 7.441], [9.91, 5.659, 6.411], [6.497, 2.114, 6.764], [3.224, 4.312, 9.996], [7.138, 0.727, 6.194], [8.485, 10.43, 11.282], [8.919, 4.444, 6.883], [8.658, 4.427, 8.501], [4.135, 9.626, 8.707], [7.397, 4.004, 9.427], [5.447, 9.314, 9.714], [1.004, 3.959, 11.921], [6.092, 4.233, 8.379], [9.854, 9.997, 12.056], [2.488, 2.455, 6.9], [8.942, 10.105, 8.259], [6.124, 3.7, 6.836], [1.508, 7.546, 6.121], [8.492, 1.073, 5.349], [8.163, 6.278, 12.71], [8.794, 0.206, 9.734], [9.495, 6.737, 10.358], [3.309, 4.565, 8.365], [6.03, 0.002, 5.248], [0.724, 1.404, 5.271], [1.908, 4.569, 13.167], [3.548, 2.727, 22.061], [5.298, 3.843, 22.343], [0.051, 5.253, 21.861], [5.291, 5.214, 23.812], [7.178, 6.967, 17.988], [6.842, 10.494, 19.686], [7.013, 5.62, 19.639], [7.051, 1.26, 23.452], [7.048, 0.004, 21.87], [6.976, 4.209, 18.173], [1.797, 10.464, 23.824], [5.342, 2.833, 18.39], [7.045, 7.977, 22.053], [5.385, 9.195, 20.263], [2.138, 0.582, 18.704], [1.137, 3.52, 15.496], [1.444, 7.975, 17.487], [3.547, 9.931, 19.727], [0.059, 5.5, 19.644], [8.795, 2.92, 18.57], [3.536, 5.254, 21.861], [7.615, 0.754, 16.193], [8.801, 3.842, 22.346], [8.794, 5.217, 23.813], [10.228, 1.839, 19.429], [5.215, 3.859, 20.22], [8.803, 10.464, 23.822], [5.298, 10.465, 23.826], [5.295, 9.095, 22.353], [3.507, 5.328, 19.754], [3.545, 0.003, 21.869], [3.791, 2.046, 16.906], [0.05, 2.727, 22.063], [3.541, 6.505, 23.446], [1.798, 3.844, 22.349], [0.284, 0.004, 19.672], [0.05, 0.005, 21.865], [0.044, 7.979, 22.056], [5.302, 2.407, 23.872], [1.79, 7.658, 23.876], [8.854, 6.737, 19.944], [1.766, 6.806, 15.908], [4.896, 0.836, 18.991], [3.549, 1.258, 23.452], [3.91, 4.35, 18.079], [5.15, 6.429, 19.558], [4.388, 0.335, 14.85], [1.801, 2.407, 23.879], [5.296, 7.655, 23.874], [10.442, 9.348, 18.083], [7.167, 1.879, 19.248], [7.043, 6.508, 23.442], [10.217, 4.344, 18.034], [7.041, 5.253, 21.857], [4.656, 2.414, 15.075], [8.796, 9.095, 22.349], [0.05, 1.256, 23.453], [8.804, 4.194, 20.226], [1.75, 9.166, 20.307], [8.713, 8.132, 18.465], [7.052, 2.728, 22.058], [8.791, 7.657, 23.873], [3.44, 8.709, 18.05], [1.878, 6.51, 19.034], [1.794, 9.095, 22.349], [3.544, 7.978, 22.062], [7.457, 9.86, 17.815], [1.719, 4.185, 20.188], [1.795, 5.215, 23.823], [8.799, 2.408, 23.879], [8.743, 9.53, 20.118], [0.044, 6.509, 23.446], [2.525, 8.011, 14.3], [3.399, 10.45, 16.736], [4.98, 6.682, 16.959], [10.132, 6.937, 17.646], [2.826, 2.201, 14.062], [1.725, 2.9, 17.942], [8.443, 1.614, 14.465], [9.131, 1.735, 16.964], [4.561, 8.382, 15.041], [5.186, 9.638, 12.596], [6.254, 2.128, 16.49], [5.369, 1.699, 9.252], [0.362, 1.19, 14.2], [2.92, 1.084, 11.762], [10.216, 5.389, 15.786], [0.79, 2.394, 12.144], [6.83, 9.842, 14.863]]}, "structure_after_r2SCAN": {"cell_angstrom": [10.5, 10.5, 29.0], "elements": "O Si O O O Si Si Si Si O O Si O O O O Si O O O O O O Si O Si O O O O O Si O O O O Si O O Si O O Si O Si Si O O O Si Si Si Si O Si Si O Si O O O Si Si O O O O O O O O O O Hf O O O Hf Hf Hf O O O Hf O O O O Hf Hf Hf Hf O Hf Hf O O O O O Hf Hf O O O Hf Hf Hf O O O O O O O Hf O O O O O O O Hf O O Hf Hf Hf O O Hf O O O O Hf O O O O O O Hf Lu Lu Sr O O Sr O O O O O Sr Sr Sr Sr O O", "tags": "10011101111111000001100011010111011110101011100001010001110100000111000122221112212121111111212211222121222122221112111221121212211122112211221211111111111111111", "positions_angstrom": [[5.543, 7.208, 11.249], [4.524, 10.298, 5.784], [1.972, 4.996, 6.33], [3.354, 0.114, 9.647], [1.544, 4.204, 10.352], [2.254, 3.693, 14.332], [3.104, 3.962, 6.9], [9.543, 6.299, 11.893], [5.192, 9.488, 14.129], [0.791, 8.509, 10.351], [10.106, 4.815, 12.011], [0.442, 8.854, 11.903], [3.792, 2.849, 10.432], [7.428, 2.531, 9.847], [4.598, 0.019, 7.422], [3.506, 0.895, 5.121], [0.924, 6.164, 6.795], [7.426, 4.479, 6.177], [9.435, 8.549, 8.494], [1.601, 9.393, 15.789], [7.436, 9.001, 11.271], [1.912, 10.171, 6.725], [0.801, 6.593, 8.364], [9.848, 1.529, 6.128], [1.625, 9.479, 12.77], [7.137, 4.972, 12.248], [3.828, 8.836, 5.56], [7.567, 1.018, 11.885], [4.62, 3.964, 6.233], [3.681, 4.197, 14.956], [7.209, 5.04, 10.643], [10.411, 7.562, 9.329], [3.237, 8.404, 8.078], [5.779, 2.135, 13.382], [5.623, 5.191, 12.768], [3.835, 5.457, 10.711], [5.845, 8.749, 11.162], [7.57, 10.186, 7.377], [7.785, 3.617, 12.862], [2.565, 8.672, 6.604], [-0.002, 7.43, 12.647], [9.697, 3.078, 6.535], [7.35, 2.063, 13.099], [3.491, 6.827, 12.935], [4.53, 6.152, 11.967], [2.15, 1.126, 6.004], [9.974, 0.565, 7.441], [9.91, 5.659, 6.411], [6.497, 2.114, 6.764], [3.14, 4.221, 9.966], [7.138, 0.727, 6.194], [8.372, 10.316, 11.243], [8.919, 4.444, 6.883], [8.658, 4.427, 8.501], [4.135, 9.626, 8.707], [7.395, 4.017, 9.411], [5.46, 9.262, 9.637], [0.902, 3.858, 11.807], [6.092, 4.233, 8.379], [9.726, 9.937, 12.07], [2.488, 2.455, 6.9], [8.942, 10.105, 8.259], [6.124, 3.7, 6.836], [1.508, 7.546, 6.121], [8.492, 1.073, 5.349], [8.141, 6.204, 12.729], [8.762, 0.182, 9.734], [9.46, 6.727, 10.342], [3.309, 4.565, 8.365], [6.03, 0.002, 5.248], [0.724, 1.404, 5.271], [1.891, 4.488, 12.974], [3.204, 2.502, 21.796], [4.954, 3.618, 22.077], [-0.293, 5.028, 21.595], [4.948, 4.989, 23.546], [6.933, 6.722, 17.698], [6.519, 10.264, 19.424], [6.75, 5.41, 19.382], [6.707, 1.035, 23.186], [6.705, -0.221, 21.604], [6.642, 3.994, 17.918], [1.453, 10.239, 23.558], [5.04, 2.612, 18.167], [6.702, 7.752, 21.787], [5.055, 8.981, 20.015], [1.83, 0.387, 18.505], [0.969, 3.489, 15.293], [1.2, 7.866, 17.34], [3.212, 9.717, 19.494], [-0.229, 5.318, 19.37], [8.496, 2.711, 18.336], [3.192, 5.029, 21.595], [7.434, 0.547, 16.001], [8.458, 3.617, 22.08], [8.451, 4.992, 23.547], [9.904, 1.647, 19.231], [4.829, 3.557, 19.973], [8.46, 10.24, 23.556], [4.955, 10.24, 23.56], [4.952, 8.87, 22.087], [3.197, 5.116, 19.498], [3.201, -0.222, 21.603], [3.563, 1.863, 16.677], [-0.293, 2.502, 21.797], [3.198, 6.28, 23.18], [1.455, 3.62, 22.083], [-0.042, -0.191, 19.416], [-0.294, -0.22, 21.599], [-0.3, 7.754, 21.79], [4.958, 2.182, 23.606], [1.447, 7.432, 23.61], [8.532, 6.54, 19.731], [1.507, 6.704, 15.753], [4.607, 0.549, 18.65], [3.206, 1.033, 23.186], [3.602, 4.155, 17.823], [4.877, 6.168, 19.305], [4.258, 0.257, 14.574], [1.457, 2.182, 23.614], [4.952, 7.43, 23.608], [10.11, 9.183, 17.791], [6.87, 1.647, 19.004], [6.699, 6.283, 23.176], [9.906, 4.134, 17.78], [6.697, 5.028, 21.591], [4.502, 2.302, 14.894], [8.452, 8.87, 22.083], [-0.294, 1.031, 23.187], [8.461, 3.991, 19.954], [1.397, 8.922, 20.021], [8.422, 7.914, 18.236], [6.708, 2.503, 21.793], [8.448, 7.432, 23.607], [3.168, 8.477, 17.855], [1.613, 6.319, 18.833], [1.45, 8.87, 22.084], [3.2, 7.753, 21.796], [7.179, 9.638, 17.571], [1.393, 3.977, 19.913], [1.451, 4.99, 23.557], [8.456, 2.183, 23.613], [8.424, 9.306, 19.864], [-0.3, 6.284, 23.18], [2.313, 7.93, 14.206], [3.356, 10.228, 16.52], [4.704, 6.333, 16.688], [9.919, 6.72, 17.552], [2.67, 2.141, 13.936], [1.435, 2.678, 17.716], [8.261, 1.459, 14.289], [8.968, 1.509, 16.748], [4.347, 8.374, 15.018], [5.098, 9.47, 12.456], [6.058, 1.898, 16.282], [5.427, 1.64, 9.338], [0.232, 1.127, 14.215], [2.773, 1.032, 11.702], [9.966, 5.277, 15.604], [0.625, 2.316, 12.084], [6.694, 9.651, 14.66]]}, "run_times": ["melt and quench of 2 cells with the learned potential PET-MAD, 64 runs (161 atoms): 2,335 to 5,266 s each on 4 vCPUs (AMD EPYC, Intel Xeon).", "r²SCAN relaxation, 128 runs (161 atoms): 110 to 1,275 s each on 16 vCPUs (AMD EPYC, Intel Xeon).", "HSE06 single point, 4 runs (161 atoms): 382 to 676 s each on 16 vCPUs (AMD EPYC)."]}